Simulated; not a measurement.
{"formula": "NdZnTl", "space_group": "P6_3/mmc", "property": "orbital make-up of the electronic states", "method": {"name": "r²SCAN, with Löwdin's projections of the states", "program": "our DFT code", "known_error": "In our tests on 61 crystals, our DFT code and VASP agreed within 0.05 eV on a centre and 1 point on a share nine times in ten, but another choice of orbitals often changes a share by 10 to 60% of itself, and typically moves a centre by 0.1 eV, or by 0.3 for an early metal's d and 0.7 for a metal's p."}, "notes": ["Our DFT code projects the states on free atoms' orbitals, made orthogonal by Löwdin's method, and our own script averages over energy, so counts and shares are approximate.", "A shell's centre is the mean energy of the middle 80% of its filled states, over all its element's atoms, and its marks are the means around their 10% and 90% points. Its count includes its share of the bonds, so a formally empty shell has one too.", "In our tests against measurement (in arXiv:1505.05245 and arXiv:2007.11150), r²SCAN put the d states of Zn and Cd 1.6 to 3.2 eV too high.", "Energies are from the Fermi level, and states are counted down to −17 eV. A shell may have gaps between its marks, so its centre is a mean and needn't be a level. Weight in a distant band can pull a mark far out, and the centre too.", "Densities of states are of both spins, and are converged to about 5%, except beside narrow peaks and in dips. Those at the Fermi level are averaged over about 0.1 eV, so beside a steep edge they take in its tail.", "The rest of the states lies in shells that aren't named, such as most elements' outer s, or in no orbital, as between the atoms. Most metals' empty p shells aren't projected on, so their neighbours' counts and shares take in part of that weight.", "The d shell of Nd is wide enough to take in part of the neighbours' states, so its weight in the filled states and at the Fermi level can be too high.", "These states are calculated without spin–orbit coupling, which would split Tl 6p.", "The remaining notes are on the crystal's structure and ground state.", "A real form can lie above another if it is made at high pressure or temperature. DFT can also misrank two forms, as r²SCAN puts rutile above anatase, and hcp Co above bcc.", "Nd is calculated as trivalent, with its 4f electrons held in the core, so their moment and levels are left out. Its PAW file is pslibrary's, regenerated with an added f projector that was set by agreement with VASP.", "The ground state's values with spin–orbit coupling are our DFT code's without it, plus the changes that VASP finds in r²SCAN, since our DFT code can't add it with our PAW files that hold 4f electrons in the core."], "values": {"filled_shells": {"Nd 5d": {"electrons_per_atom": 2.3, "centre_eV": -1.88, "lower_mark_eV": -6.6, "upper_mark_eV": -0.2}, "Zn 3d": {"electrons_per_atom": 10.0, "centre_eV": -7.41, "lower_mark_eV": -7.7, "upper_mark_eV": -7.1}, "Tl 6s": {"electrons_per_atom": 1.4, "centre_eV": -7.1, "lower_mark_eV": -8.3, "upper_mark_eV": -3.6}, "Tl 6p": {"electrons_per_atom": 2.8, "centre_eV": -1.87, "lower_mark_eV": -4.9, "upper_mark_eV": -0.4}}, "states_at_the_fermi_level_per_eV_per_atom": 0.4, "mean_states_per_eV_per_atom_in_ranges_from_the_fermi_level": {"−1.5 to 0 eV": 0.65, "−0.3 to 0 eV": 0.65, "0 to 0.3 eV": 0.33, "0 to 1.5 eV": 0.45}, "shares_at_the_fermi_level_percent": {"Nd 5d": 73, "Tl 6p": 18, "Zn 3d": 1, "the rest": 7}, "states_at_the_fermi_level_per_eV_per_atom_of_its_element": {"Nd 5d": 0.88, "Zn 3d": 0.01, "Tl 6s": 0.005, "Tl 6p": 0.22}}, "structure": {"cell": {"a": 4.698, "c": 7.753}, "sites": [["Nd", "2a", 0, 0, 0], ["Zn", "2c", "1/3", "2/3", 0.25], ["Tl", "2d", "1/3", "2/3", 0.75]], "relaxed_in": "r²SCAN", "starting_structure": "a calculated one from the Materials Project"}, "ground_state": {"method": "r²SCAN", "program": "our DFT code", "energy_above_hull_meV_per_atom": 43, "magnetic_order_without_4f_moments": "none"}, "notes_on_the_results": {"notes": ["Within 1.5 eV of the Fermi level the density of states, per eV and atom and averaged over about 0.1 eV, is highest (0.79) at −0.30 eV. It stays above half of that from −1.88 to +0.03 eV, which reaches beyond those 1.5 eV. Within 1.5 eV of the Fermi level it is lowest (0.30) at the upper end of that range.", "The remaining notes are on the crystal's structure and ground state.", "The crystal lies 43 meV per atom above another structure of this formula, one from OQMD in space group P6_3mc."]}, "run_times": {"this_property": ["Our DFT code, r²SCAN single point with density of states (6 atoms, 405 k-points, 2,304-point k-mesh for the density of states): 30 s on 4 vCPUs (AMD EPYC)."]}}